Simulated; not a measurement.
{"formula": "LaV3O9", "space_group": "P2_1/m", "property": "core-level binding energy in X-ray photoemission", "of": {"line": "O 1s"}, "method": {"name": "HSE06 without the valence electrons' spin–orbit coupling, with a core electron taken out of one atom in a supercell of 78 atoms, and the valence electrons relaxed (ΔSCF)", "program": "dft", "known_error": "In our tests without moments, this calculation in HSE06 missed 25 measured lines of B to Ti by 0.45 eV on average, mostly on the low side."}, "notes": ["The hole leaves the supercell charged. The DFT code adds 0.46 eV for its periodic images, with the electrons' permittivity of 4.0 to 4.6 that it gives in r²SCAN.", "Counted from the valence band's top, an energy tells as much of that top as of the atom's charge, and a spectrum that is counted from the Fermi level would lie higher.", "The sites of O are numbered as the structure lists them, and a value without a site is the mean over its atoms.", "The energies are the calculation's own, with no measured line to set their scale. In the supercell, the DFT code's search for a lower state of the electrons was off. Satellites, vibrations and surfaces are left out.", "The remaining notes are on the crystal's structure and ground state.", "In our tests on thirteen oxides of pentavalent V, the gap in r²SCAN was from 13% narrower than the measured one to 30% wider, and more often wider."], "structure": {"cell": {"a": 4.974, "b": 9.489, "c": 7.44, "beta": 100.25}, "sites": [["La", "2e", 0.0784, 0.25, 0.0009], ["V", "2e", 0.7358, 0.25, 0.3487], ["V", "4f", 0.4441, 0.5725, 0.3011], ["O", "2e", 0.0654, 0.25, 0.3532], ["O", "2e", 0.6141, 0.25, 0.125], ["O", "2e", 0.7165, 0.25, 0.723], ["O", "4f", 0.2227, 0.0089, 0.1442], ["O", "4f", 0.2817, 0.1096, 0.7815], ["O", "4f", 0.3883, 0.5926, 0.5598]], "relaxed_in": "r²SCAN", "starting_structure": "a calculated one from the Materials Project"}, "values": {"binding_energy_from_the_valence_band_top_eV": 526.61, "binding_energy_from_the_valence_band_top_by_site_eV": {"O1": 526.61, "O2": 526.86, "O3": 526.56, "O4": 526.42, "O5": 526.33, "O6": 526.97}, "counted_from": "the valence band's top"}, "ground_state": {"method": "r²SCAN", "program": "dft", "energy_above_hull_meV_per_atom": 14, "magnetic_order": "none"}, "notes_on_the_results": {"notes": ["The same calculation in plain r²SCAN gives a mean of 528.00 eV. Part of that difference is the core's own, and alike in all of the element's crystals."]}, "run_times": {"this_property": ["HSE06 single point (26 atoms, 12 k-points): 15 s on 16 vCPUs (AMD EPYC).", "r²SCAN DFPT permittivity and Born charges with their ground state (26 atoms, 63 k-points, 63-point k-mesh for the density and further k-points of its own for the field's response): 25 s on 16 vCPUs (AMD EPYC).", "pydefect, image-charge correction: 1 s on 4 vCPUs (AMD EPYC).", "HSE06 ΔSCF core-level binding energy from a ground state and a spin-polarised core-hole run, 6 runs (78 atoms, 4 k-points): 33 to 42 min each on 32 vCPUs (AMD EPYC), summing to 3.8 h.", "r²SCAN single point (26 atoms, 12 k-points): 11 s on 4 vCPUs (AMD EPYC).", "r²SCAN ΔSCF core-level binding energy from a ground state and a spin-polarised core-hole run, 6 runs (78 atoms, 4 k-points): 61 to 89 s each on 16 vCPUs (AMD EPYC), summing to 7.6 min.", "Together these used 122 vCPU-hours."]}}